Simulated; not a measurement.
{"formula": "K2Fe(SO4)2·2H2O", "space_group": "P-1", "property": "relaxed structure and formation energy", "method": {"name": "r²SCAN+U (U = 2.5 eV on Fe)", "program": "dft", "known_error": "On oxides and halides with a U in our tests, it missed measured formation enthalpies by 0.03 eV per atom and volumes by 1% on average. Its competing phases and elements may have used any of our builds. Put on one zero, their energies agreed within 0.13 meV per atom in nine of ten, but about one magnetic run in fifty ended in another state."}, "notes": ["A learned potential took the relaxation's first steps, and DFT finished it. No distortion of lower symmetry was looked for, except any that an order of spins or orbitals brings, so the crystal may be unstable against one.", "The hull is built from a list of measured and predicted phases of these elements, in the same method. Most of those were relaxed by a learned potential and then loosely by DFT, which in a few left the potential's cell as it was.", "The energies of the metals with a U, and of O₂, F₂ and Cl₂, each have a shift that is fitted to measured formation enthalpies.", "The formation energy leaves out zero-point energy, which matters with so much hydrogen.", "A label such as K1 counts that element's sites, in the structure's order.", "The formation energy is relative to bcc K, Fe's fitted energy, H₂ molecules, orthorhombic S₈ and O₂'s fitted energy.", "The relaxed crystal is itself among the listed phases, one from the Materials Project.", "In our tests on oxides, the gap in r²SCAN with a U missed measured ones by 0.5 eV on average, and was about as often too wide as too narrow.", "r²SCAN+U can choose the wrong magnetic order, or give one to a crystal that really has none."], "caution": "Some of these results are doubtful; see the notes after them.", "values": {"formation_energy_eV_per_atom": -1.664, "energy_above_hull_meV_per_atom": 0, "band_gap_eV": 3.64, "gap_is_direct": false, "least_direct_gap_eV": 3.65, "density_g_per_cm3": 2.71, "volume_Å3_per_atom": 11.67, "magnetic_order": "antiferromagnetic", "kind_of_order_is_decided_in_this_method": true, "net_moment_μB_per_formula_unit": 0.0, "dimensions_of_bonding": 3, "is_polar": false, "nearest_neighbours_Å": {"H–O": 0.97, "S–O": 1.47, "Fe–O": 2.09, "K–O": 2.74}, "neighbours": {"K1": "9 O at 2.74 to 3.00 Å", "K2": "9 O at 2.75 to 3.29 Å [2 more O at 3.63 to 3.64 Å]", "Fe": "6 O at 2.09 to 2.19 Å [FeO₆ octahedron, angles 86 to 94°]", "H1, H2 and H3": "1 O at 0.97 to 0.98 Å, facing 1 O at 1.77 to 1.93 Å (O–H···O 136 to 166°)", "H4": "1 O at 0.99 Å, facing 1 O at 1.69 Å (O–H···O 163°)", "S1 and S2": "4 O at 1.47 to 1.51 Å", "O1, O3 and O9": "1 S at 1.47 to 1.48 Å and 2 K at 2.75 to 3.00 Å", "O2, O7 and O8": "1 S at 1.49 to 1.51 Å, 1 Fe at 2.09 to 2.19 Å (S–O–Fe 132 to 134°) and 2 K at 2.74 to 2.93 Å", "O4": "1 S at 1.49 Å, 1 Fe at 2.17 Å (S–O–Fe 137°) and 2 K at 2.77 and 3.13 Å", "O5 and O6": "2 H at 0.97 to 0.99 Å (106 to 109° apart), 1 Fe at 2.12 to 2.16 Å and 1 K at 2.79 to 2.87 Å", "O10": "1 S at 1.48 Å and 2 K at 2.82 and 3.29 Å"}, "shortest_distances_of_other_pairs_Å": {"K–S": 3.36, "K–Fe": 3.87}, "lowest_mixture_of_other_formulas": [{"formula": "K2Fe(SO4)2·4H2O", "space_group": "P2_1/c", "share_of_atoms": 0.439, "formation_energy_eV_per_atom": -1.529, "structure_is_from": "the Materials Project"}, {"formula": "FeSO4·H2O", "space_group": "C2/c", "share_of_atoms": 0.316, "formation_energy_eV_per_atom": -1.484}, {"formula": "K2SO4", "space_group": "Pnma", "share_of_atoms": 0.246, "formation_energy_eV_per_atom": -2.132, "structure_is_from": "the Materials Project"}], "energy_above_that_mixture_meV_per_atom": -1}, "structure": {"cell": {"a": 6.493, "b": 7.298, "c": 10.683, "alpha": 72.74, "beta": 73.56, "gamma": 69.41}, "sites": [["K", "2i", 0.2091, 0.2484, 0.1004], ["K", "2i", 0.2643, 0.7386, 0.4237], ["Fe", "2i", 0.2489, 0.0246, 0.7512], ["H", "2i", 0.1561, 0.4245, 0.712], ["H", "2i", 0.2748, 0.6498, 0.857], ["H", "2i", 0.352, 0.3288, 0.7945], ["H", "2i", 0.3656, 0.6774, 0.7023], ["S", "2i", 0.2523, 0.7763, 0.075], ["S", "2i", 0.2706, 0.2265, 0.4165], ["O", "2i", 0.0727, 0.3669, 0.3645], ["O", "2i", 0.0997, 0.8799, 0.184], ["O", "2i", 0.143, 0.6561, 0.0424], ["O", "2i", 0.1967, 0.0991, 0.5475], ["O", "2i", 0.2352, 0.7256, 0.7711], ["O", "2i", 0.2864, 0.31, 0.7292], ["O", "2i", 0.3066, 0.9336, 0.9555], ["O", "2i", 0.4017, 0.0904, 0.3211], ["O", "2i", 0.4158, 0.3338, 0.4295], ["O", "2i", 0.4618, 0.6495, 0.1215]], "relaxed_in": "r²SCAN+U (U = 2.5 eV on Fe)", "before_relaxation": {"source": "a calculated one from the Materials Project", "space_group": "P-1", "cell": {"a": 6.572, "b": 7.466, "c": 10.8, "alpha": 72.9, "beta": 73.87, "gamma": 69.76}, "sites": [["K", "2i", 0.2081, 0.2514, 0.1004], ["K", "2i", 0.26, 0.739, 0.4222], ["Fe", "2i", 0.2531, 0.0216, 0.7512], ["H", "2i", 0.1652, 0.4158, 0.7141], ["H", "2i", 0.2737, 0.6524, 0.8593], ["H", "2i", 0.3635, 0.3195, 0.7959], ["H", "2i", 0.3672, 0.6778, 0.704], ["S", "2i", 0.2504, 0.7786, 0.0727], ["S", "2i", 0.2691, 0.2302, 0.4158], ["O", "2i", 0.0725, 0.3681, 0.3643], ["O", "2i", 0.0973, 0.8824, 0.1792], ["O", "2i", 0.144, 0.6577, 0.0395], ["O", "2i", 0.1942, 0.1089, 0.5479], ["O", "2i", 0.2371, 0.7264, 0.7724], ["O", "2i", 0.2921, 0.3013, 0.7323], ["O", "2i", 0.3071, 0.9307, 0.9526], ["O", "2i", 0.3954, 0.093, 0.323], ["O", "2i", 0.4176, 0.3353, 0.4261], ["O", "2i", 0.4572, 0.6559, 0.1211]]}}, "notes_on_the_results": {"notes": ["Through its 6 O, Fe shares corners with 4 S. Through its 4 O, each S shares corners with 2 Fe. That count leaves out K.", "Another structure of this formula, one from the Materials Project in space group P-1 too, lies 1 meV per atom above the crystal, which counts as a tie, and has nearly the same volume.", "Occupations of the d shells' natural orbitals, out of 1 for each spin, with U = 2.5 eV on Fe: Fe, majority 1.00 × 3, 0.99 × 2 and minority 0.99, 0.10, 0.08, 0.03, 0.02.", "The electrons with a U may settle in several states, and this is the lowest that a search found in this cell.", "The band gap is indirect, from the zone-boundary point k = (0, 0, 0.5) to the zone-boundary point k = (0.5, 0.5, 0). The least direct gap lies at the zone-boundary point k = (0.5, 0.5, 0). Here k is in the reciprocal axes of the conventional cell."]}, "run_times": {"relaxation_and_ground_state": ["The learned potential PET-OMat, first guess at the structure, which DFT may not use (38 atoms): 15 s on 4 vCPUs (AMD EPYC).", "r²SCAN+U single point, 29 runs: from 8 s (38 atoms, 24 k-points, light settings) to 2.1 min (38 atoms, 90 k-points, spin-polarised) on 16 vCPUs (AMD EPYC), summing to 15 min.", "r²SCAN+U search for the lowest filling of the orbitals (38 atoms, 8 k-points, spin-polarised, light settings): 6.0 min on 16 vCPUs (AMD EPYC).", "r²SCAN+U search for the lowest filling of the orbitals (38 atoms, 8 k-points, spin-polarised, light settings): 96 s on 4 vCPUs (AMD EPYC).", "r²SCAN+U relaxation (38 atoms, 18 k-points, spin-polarised, 8 steps): 47 s on 16 vCPUs (AMD EPYC).", "r²SCAN+U single point with band energies, 2 runs (38 atoms, 90 k-points, spin-polarised): 1.9 min (bands at 31 k-points) and 2.6 min (bands at 115 k-points) on 16 vCPUs (AMD EPYC).", "Together these used 7.2 vCPU-hours."]}}